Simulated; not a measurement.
{"formula": "Mg8RhAu2", "space_group": "C2/m", "property": "Bader charges", "method": {"name": "r²SCAN, with Bader's analysis of the density", "program": "our DFT code", "known_error": "In our tests on over 100 crystals, our DFT code's and VASP's mean charges of an element differed by 0.01 e in the median, and by about 0.3 e at most, in perchlorates, where our DFT code's match a calculation with all the electrons."}, "notes": ["Sites are numbered by element in the order of the structure's list, and are given only where an element's atoms differ by 0.05 e or more.", "A Bader charge is not an oxidation state: in a salt it's usually smaller, and in an alloy it also counts how the atoms share the space.", "Our own script averages the atoms' charges, and gives any maximum of the density on a bond between two like atoms of a non-metal or metalloid to those atoms.", "Electrons between the atoms, as in an electride, count as an atom's unless the density has a maximum there.", "The values leave out spin–orbit coupling."], "structure": {"cell": {"a": 15.095, "b": 4.563, "c": 6.55, "beta": 112.22}, "sites": [["Mg", "4i", 0.1036, 0, 0.4326], ["Mg", "4i", 0.1624, 0, 0.9305], ["Mg", "4i", 0.317, 0, 0.7454], ["Mg", "4i", 0.4773, 0, 0.214], ["Rh", "2a", 0, 0, 0], ["Au", "4i", 0.3169, 0, 0.3224]], "relaxed_in": "r²SCAN", "starting_structure": "a calculated one from the Alexandria database"}, "values": {"mean_charges_e": {"Mg": 1.46, "Rh": -4.78, "Au": -3.47}, "charges_of_unlike_sites_e": {"Mg1": 1.44, "Mg2": 1.49, "Mg3": 1.47, "Mg4": 1.46}, "mean_basin_volumes_Å3": {"Mg": 7.3, "Rh": 55.4, "Au": 47.4}}, "ground_state": {"method": "r²SCAN", "program": "our DFT code", "energy_above_hull_meV_per_atom": 36, "magnetic_order": "none"}, "run_times": {"this_property": ["Our DFT code, r²SCAN single point with Bader charges (11 atoms, 480 k-points): 17 s on 16 vCPUs (AMD EPYC)."]}}